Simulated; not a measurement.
{"material": "amorphous Ni₆₁Nb₂₁B₉Ta₉", "family": "amorphous metals", "design": {"base": "Ni", "second": "B", "second_percent": 9, "third": "Nb", "third_percent": 21, "fourth": "Ta", "fourth_percent": 9}, "nominal_atomic_percent": {"B": 9.0, "Nb": 21.0, "Ni": 61.0, "Ta": 9.0}, "method": "One cell of this glass, which learned potentials quenched from the melt and DFT then relaxed. One cell's values scatter about the glass's. So fast a quench leaves more disorder than a real glass has, and the composition may really crystallise or unmix. VASP then calculated the cells in r²SCAN at one k-point, without spin. A cell counts as relaxed if no force is over 0.15 eV/Å. For the moduli, our DFT code relaxed the atoms of this cell further, to a tolerance of 0.01 eV/Å, in r²SCAN at one k-point, at VASP's volume and with spin treated as in VASP. No atom moved by more than 0.04 Å. Our DFT code then relaxed the atoms again under each of six strains, at ±1%. A cell gives no moduli if an atom then moves by over 0.15 Å. One k-point is coarse for a metal, so a finer mesh could move the moduli either way. The moduli are Voigt's averages, an upper bound. Neighbours are counted within the mean of their solid-angle shells (but within 0.4 Å of the sum of their covalent radii for a pair of B or P with B, Si, P or Ge), and their means are over the atoms. The mean bond length averages each kind of bond's median. The formation energy is from the elements' crystals and molecules, whose runs had their own cutoff and k-meshes, with no correction.", "check_against_measurements": {"summary": "Against measurements on amorphous metals, this method's mean error, and its root-mean-square error in a change, were: density 3% high and 9% (31 cases); Young's modulus 9% low and 17% (58 cases, and 2 with no value). Over amorphous materials of all sorts, they were 1% high and 2% for 50 bond lengths, and 1% high and 13% for 53 coordination numbers. No formation energy or thermal conductivity was compared. Magnetisations were compared almost only for alloys rich in Fe, Co and Ni. The spins start parallel, so a dilute alloy can keep a moment here and really be no ferromagnet, as Co₄₅Y₅₅ did, with 0.12 T. Moduli for which DFT relaxed the atoms under strain, as here, weren't compared with measurements. In those that were, a learned potential proposed how the atoms shift, which relaxes them less fully, and so gives stiffer values. So this record's method is probably further below measured moduli, on average, than that comparison shows.", "properties": {"density": {"bar": "missed, with an error in a change of 9%, against a bar of 5.5% and 80% for predicting no change", "least_change_taken_as_resolved": "10%"}, "Young's modulus": {"bar": "unchecked", "least_change_taken_as_resolved": "22%"}}}, "atoms_in_the_cell": {"B": 9, "Nb": 22, "Ni": 62, "Ta": 9}, "density_g_per_cm3": 9.753, "youngs_modulus_gpa": 133.74, "mean_coordination": 11.922, "mean_bond_length_angstrom": 2.578, "formation_energy_ev_per_atom": -0.154, "bulk_modulus_gpa": 217.62, "shear_modulus_gpa": 47.847, "failures": [], "structure_from_the_learned_potential": {"cubic_cell_side_angstrom": 10.803, "positions_angstrom": {"B": [[3.002, 1.002, 9.244], [1.872, 6.842, 4.687], [2.065, 2.703, 3.822], [3.54, 6.014, 1.815], [7.996, 10.091, 6.3], [10.721, 1.59, 6.572], [4.227, 10.009, 1.528], [8.736, 7.23, 8.873], [5.252, 6.23, 8.776]], "Nb": [[3.804, 1.306, 3.16], [4.182, 6.101, 4.096], [6.555, 8.2, 9.132], [7.894, 10.047, 3.76], [3.353, 8.785, 4.822], [4.647, 1.786, 7.451], [7.715, 2.281, 8.751], [0.537, 5.333, 5.903], [1.298, 0.303, 4.791], [6.113, 0.727, 1.335], [1.009, 4.082, 9.497], [4.583, 10.07, 9.856], [6.232, 3.795, 2.613], [7.996, 6.211, 0.458], [0.292, 8.348, 8.835], [10.56, 2.315, 2.775], [7.916, 3.295, 4.57], [2.656, 10.389, 7.23], [7.985, 6.248, 3.289], [9.351, 5.01, 8.049], [5.466, 7.522, 6.433], [0.305, 8.777, 1.054]], "Ni": [[1.727, 10.237, 9.633], [6.873, 1.534, 6.137], [0.652, 0.444, 1.276], [3.375, 2.898, 9.537], [5.555, 1.544, 9.8], [2.73, 4.302, 5.003], [9.476, 1.128, 4.738], [6.273, 1.302, 3.851], [8.801, 5.539, 5.592], [4.136, 8.057, 2.265], [3.125, 0.646, 0.607], [2.782, 8.879, 0.457], [5.702, 6.32, 1.973], [1.889, 7.426, 2.696], [7.361, 10.559, 10.13], [4.833, 9.617, 7.381], [9.688, 2.114, 0.372], [6.082, 7.858, 3.919], [2.683, 4.359, 0.629], [2.382, 4.02, 7.338], [5.228, 9.983, 3.278], [0.298, 10.541, 7.407], [8.103, 1.884, 2.415], [2.859, 6.402, 6.399], [4.527, 2.589, 0.938], [6.754, 10.74, 7.897], [10.254, 2.422, 8.567], [10.287, 6.326, 10.161], [1.173, 6.19, 8.195], [3.739, 3.902, 2.806], [10.498, 10.026, 3.246], [8.681, 4.128, 1.882], [1.968, 2.474, 1.794], [1.672, 1.823, 7.83], [8.876, 8.269, 2.127], [5.548, 3.715, 8.833], [10.04, 4.7, 3.762], [5.151, 3.176, 4.965], [8.96, 0.773, 7.203], [7.996, 7.99, 5.463], [4.461, 0.387, 5.373], [8.872, 8.591, 10.42], [4.579, 7.26, 10.66], [2.352, 9.927, 2.651], [1.238, 8.294, 6.312], [9.871, 9.618, 5.628], [0.162, 4.239, 0.972], [0.565, 2.896, 5.121], [7.112, 3.96, 6.932], [6.426, 5.47, 5.076], [2.863, 2.086, 5.705], [9.062, 4.112, 10.224], [7.085, 5.37, 9.25], [3.383, 5.362, 9.147], [9.864, 7.286, 6.915], [9.392, 3.117, 6.451], [8.751, 9.218, 7.99], [7.5, 6.535, 7.296], [6.242, 9.766, 5.528], [10.393, 6.395, 1.86], [1.269, 1.784, 10.268], [7.017, 3.154, 0.272]], "Ta": [[8.918, 10.66, 1.316], [3.315, 7.781, 8.461], [4.693, 4.799, 6.847], [5.053, 4.859, 0.145], [1.871, 6.596, 0.137], [10.019, 0.128, 9.629], [6.446, 8.707, 1.241], [10.495, 7.618, 4.225], [1.501, 5.027, 2.93]]}}, "structure_relaxed_by_dft": {"cubic_cell_side_angstrom": 10.805, "positions_angstrom": {"B": [[2.937, 0.987, 9.239], [1.935, 6.92, 4.726], [2.047, 2.713, 3.825], [3.594, 5.921, 1.885], [7.997, 10.31, 6.233], [10.727, 1.608, 6.695], [4.185, 9.973, 1.546], [8.7, 7.23, 9.0], [5.176, 6.294, 8.814]], "Nb": [[3.711, 1.17, 3.163], [4.17, 6.087, 4.133], [6.553, 8.224, 9.166], [7.871, 10.326, 3.746], [3.435, 8.825, 4.828], [4.58, 1.83, 7.471], [7.718, 2.343, 8.722], [0.584, 5.334, 5.874], [1.26, 0.129, 4.908], [6.034, 0.699, 1.28], [1.0, 4.084, 9.58], [4.524, 10.099, 9.833], [6.132, 3.861, 2.583], [7.894, 6.259, 0.389], [0.231, 8.317, 8.813], [10.516, 2.262, 2.866], [7.91, 3.248, 4.502], [2.738, 10.376, 7.301], [8.054, 6.166, 3.267], [9.372, 5.102, 8.05], [5.554, 7.365, 6.509], [0.222, 8.781, 1.099]], "Ni": [[1.671, 10.154, 9.664], [7.015, 1.412, 5.982], [0.597, 0.446, 1.252], [3.383, 2.886, 9.562], [5.609, 1.542, 9.786], [2.769, 4.221, 5.071], [9.581, 1.129, 4.96], [6.204, 1.415, 3.696], [8.816, 5.485, 5.586], [4.127, 8.038, 2.256], [3.057, 0.611, 0.632], [2.741, 8.877, 0.499], [5.699, 6.308, 1.958], [1.913, 7.446, 2.692], [7.323, 10.547, 10.075], [4.859, 9.525, 7.294], [9.782, 2.193, 0.375], [6.108, 7.813, 3.853], [2.695, 4.332, 0.685], [2.341, 4.003, 7.375], [5.258, 9.962, 3.302], [0.331, 10.464, 7.401], [8.024, 2.014, 2.222], [2.859, 6.357, 6.45], [4.498, 2.558, 0.942], [6.689, 10.773, 7.855], [10.272, 2.484, 8.557], [10.29, 6.386, 10.222], [1.141, 6.163, 8.221], [3.688, 3.749, 2.879], [10.452, 10.102, 3.246], [8.694, 4.196, 1.829], [1.888, 2.455, 1.796], [1.667, 1.802, 7.773], [8.776, 8.322, 2.287], [5.59, 3.702, 8.851], [10.068, 4.608, 3.776], [5.149, 3.148, 4.991], [8.991, 0.769, 7.335], [8.111, 7.893, 5.127], [4.721, 0.434, 5.395], [8.885, 8.645, 10.451], [4.598, 7.296, 10.67], [2.235, 9.917, 2.7], [1.332, 8.32, 6.302], [9.823, 9.602, 5.665], [0.15, 4.303, 1.052], [0.643, 2.845, 5.217], [7.092, 3.906, 6.86], [6.428, 5.42, 5.011], [2.879, 1.905, 5.579], [9.046, 4.135, 10.185], [7.046, 5.489, 9.061], [3.335, 5.346, 9.149], [9.987, 7.358, 6.729], [9.435, 3.185, 6.428], [8.711, 9.19, 7.932], [7.776, 6.857, 7.227], [6.329, 9.576, 5.533], [10.356, 6.421, 1.933], [1.273, 1.723, 10.231], [7.021, 3.24, 0.252]], "Ta": [[8.835, 10.708, 1.269], [3.302, 7.776, 8.463], [4.692, 4.769, 6.881], [5.022, 4.862, 0.097], [1.907, 6.59, 0.203], [10.02, 0.156, 9.642], [6.403, 8.715, 1.264], [10.625, 7.696, 4.197], [1.544, 5.045, 2.973]]}}, "run_times": ["tight r²SCAN relaxation in our DFT code, 6 runs (98 to 102 atoms): 30 to 159 s each on 16 vCPUs (AMD EPYC).", "r²SCAN relaxations in our DFT code at a strain of each sign, 24 runs (98 to 102 atoms): 52 to 411 s each on 16 vCPUs (AMD EPYC, Intel Xeon)."]}